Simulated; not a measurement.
{"material": "amorphous SiO₂/largely crystalline HfO₂ with an oxide layer of 50% Ga and 50% Yb", "family": "dipole layers between amorphous silica and largely crystalline hafnia", "design": {"dopant": "Ga", "codopant": "Yb", "share": 50}, "added_cations_1e14_per_cm2": {"Ga": 3.63, "Yb": 3.63}, "method": "Learned potentials made this structure. NEP89 quenched the two films, and PET-MAD relaxed them, and then, with every mass set to 25 u, melted the middle of the stack at 5000 K, held it at 3200 K for 4.5 ps, cooled it to 1400 K in 9 ps and then to 100 K, and relaxed it. r²SCAN in VASP at 420 eV (PAW, Γ point, dipole correction) then relaxed it for up to 12 steps, towards 0.12 eV/Å. Atoms tagged 0 stayed where the potentials put them, and those tagged 2 moved as one body. A threshold shift is the vacuum step of a blank, which is the same stack with a layer of HfO₂, less this stack's. The learned potential is poor for open 4f shells, so it melted Lu in place of Yb, and only the DFT relaxation tells the two apart. There Yb is trivalent, with its 4f electrons held in the core, so their levels are left out of the gap. Our DFT code has no PAW file of Eu, Gd or Yb with 4f in the core, so VASP calculated these cells. The undoped ones are our DFT code's.", "check_against_measurements": "This method missed its check: for six elements, differences between mean shifts were 0.32 V off, where 0.25 was allowed and predicting no change gives 0.44. That supports a large change's direction, and not its size. The other quantities are unchecked. No measured shift was compared for Ga. No measured shift was compared for Yb.", "limits": "There is no silicon channel, gate metal or fixed charge, and the layer was put at the interface by hand. The potentials have no explicit long-range electrostatics. PET-MAD's energies favour large dipoles more than r²SCAN's do, so it probably exaggerates differences between layers. The slab's free faces can set its gap. The melt's height is fixed by an assumed volume for each oxide, which the added thickness mostly repeats.", "note": "This is one small glass. Its step scatters from glass to glass by 0.6 to 1.2 V, depending on the layer, so only the mean of many is a prediction. A state's shares are of its weight inside VASP's PAW spheres, and another division would give other shares.", "zero_of_the_shifts": "The blank only adds HfO₂ to HfO₂, which should shift nothing, yet its vacuum step lies 0.26 ± 0.05 V from that of the stack with no layer, for an unknown cause. So the zero of these shifts is unsure by about that much, and those from the blank were mostly more negative than the measured ones.", "threshold_shift_of_all_cells_V": {"mean": 0.029, "standard_error": 0.077, "cells": 128, "mean_from_the_stack_with_no_layer": 0.294}, "r2SCAN": {"vacuum_step_hafnia_less_silica_eV": -2.588, "slab_gap_eV": 3.198, "highest_filled_state_shares": {"O": 0.93, "Si": 0.01, "Hf": 0.0, "Ga": 0.0, "Yb": 0.06}, "lowest_empty_state_shares": {"O": 0.27, "Si": 0.01, "Hf": 0.57, "Ga": 0.13, "Yb": 0.02}, "threshold_shift_V": 1.443, "largest_force_left_eV_per_angstrom": 0.259, "dopants": {"Ga": {"effective_coordination_number": 3.99, "oxygen_bond_angstrom": 1.871, "share_of_its_oxygens_on_Si": 0.21, "share_of_its_oxygens_on_Hf": 0.79}, "Yb": {"effective_coordination_number": 5.07, "oxygen_bond_angstrom": 2.205, "share_of_its_oxygens_on_Si": 0.37, "share_of_its_oxygens_on_Hf": 0.68}}, "Si_O_Si_bridges": 40, "oxygens_on_one_Si": 16, "O_O_bonds": 0}, "structure_from_the_learned_potentials": {"cell_angstrom": [10.5, 10.5, 29.0], "elements": "O O O O O O O O O Si O O Si Si O Si Si Si O O O O O O O Si O O O O O Si O O O O O O O O O O Si Si Si O Si O O O Si O O O Si Si O O Si Si Si O Si O Si Si O O Si O Si Si O Hf O O Hf Hf Hf O O Hf Hf O O O O Hf O O O O Hf Hf Hf Hf Hf O O O O Hf Hf O O O Hf O Hf O O O Hf Hf O O Hf O O Hf O Hf O O O Hf Hf O O O O O O Hf O O O O O O O O O O O Ga O Ga O O Ga O O Yb Ga O O O O Yb O Yb Yb O", "tags": "01101110110101000101001000100111001000011100110111111101000100000100111121112212122111121122111111222112222212221121222222121221111122122212111111111111111111111111", "positions_angstrom": [[2.528, 2.356, 8.0], [3.004, 7.813, 11.256], [9.31, 9.707, 13.837], [9.384, 2.866, 5.727], [2.794, 2.76, 12.502], [0.142, 3.172, 12.37], [7.068, 9.497, 12.615], [5.701, 1.542, 8.385], [4.382, 2.214, 10.61], [1.817, 7.793, 10.216], [9.777, 0.232, 5.997], [0.944, 9.202, 10.196], [1.121, 2.605, 8.774], [8.462, 10.275, 12.565], [4.651, 5.591, 5.458], [5.046, 5.304, 8.612], [5.757, 1.38, 6.773], [9.85, 9.344, 9.986], [10.267, 6.33, 7.813], [7.73, 3.766, 12.946], [6.161, 8.542, 8.115], [0.676, 4.146, 8.618], [0.836, 6.581, 10.799], [8.3, 8.687, 6.445], [2.06, 7.514, 8.598], [2.782, 2.344, 6.381], [2.463, 0.772, 15.203], [6.246, 7.569, 5.672], [6.214, 5.723, 7.58], [9.185, 7.913, 10.293], [9.181, 10.325, 11.118], [9.727, 6.537, 10.925], [2.756, 3.814, 5.694], [6.211, 10.37, 6.298], [6.961, 2.27, 10.756], [10.495, 1.789, 7.933], [9.468, 9.701, 8.452], [2.093, 6.323, 6.288], [4.251, 1.66, 6.159], [5.494, 8.965, 10.625], [1.296, 2.133, 10.3], [6.913, 6.775, 10.309], [6.706, 8.83, 6.618], [8.045, 3.649, 6.314], [5.618, 8.828, 12.246], [5.508, 2.104, 12.971], [3.29, 5.213, 6.276], [9.135, 7.342, 15.214], [1.114, 0.755, 12.613], [4.653, 6.682, 9.359], [4.335, 2.949, 12.079], [5.694, 4.061, 9.4], [9.222, 6.389, 12.475], [6.871, 6.064, 15.401], [1.117, 7.121, 7.327], [7.024, 2.409, 12.39], [1.428, 1.684, 5.733], [7.371, 4.934, 5.485], [9.78, 4.975, 8.579], [1.371, 2.19, 11.922], [6.162, 5.963, 5.975], [6.855, 2.518, 6.337], [9.676, 9.382, 6.881], [8.59, 4.231, 7.754], [10.389, 1.69, 6.301], [5.878, 7.772, 9.565], [3.717, 4.89, 7.806], [0.492, 8.458, 6.635], [5.418, 5.507, 15.921], [9.209, 5.253, 10.07], [5.694, 2.467, 9.709], [8.435, 5.986, 15.821], [3.424, 9.121, 23.542], [1.002, 10.128, 14.224], [1.974, 6.04, 17.149], [3.318, 0.512, 19.88], [1.675, 2.72, 23.112], [1.675, 7.97, 23.11], [8.676, 9.448, 15.884], [6.926, 6.68, 23.479], [8.607, 5.787, 17.475], [3.424, 5.306, 22.012], [5.175, 7.969, 23.111], [1.352, 6.106, 14.37], [0.583, 3.725, 17.258], [6.8, 10.182, 15.939], [6.383, 7.854, 19.235], [10.428, 0.056, 22.011], [7.236, 5.485, 19.886], [9.02, 0.035, 17.692], [10.422, 3.871, 23.536], [5.173, 9.436, 21.723], [1.605, 1.798, 19.504], [9.641, 3.062, 14.002], [6.378, 9.605, 17.941], [3.341, 7.523, 16.679], [8.764, 1.16, 19.319], [1.324, 1.005, 17.68], [10.426, 6.682, 23.478], [3.426, 1.431, 23.485], [1.675, 4.185, 21.721], [5.329, 5.933, 19.36], [4.68, 1.994, 19.544], [8.677, 9.44, 21.719], [1.677, 1.458, 21.53], [8.678, 6.711, 21.524], [8.675, 2.718, 23.105], [10.426, 9.123, 23.536], [9.606, 4.126, 18.409], [6.922, 3.869, 23.532], [5.171, 1.457, 21.524], [6.926, 1.43, 23.476], [8.328, 7.11, 19.174], [0.553, 9.56, 18.082], [5.175, 6.708, 21.527], [4.686, 9.054, 17.073], [5.173, 2.719, 23.106], [8.674, 4.188, 21.717], [8.68, 1.46, 21.523], [10.424, 5.305, 22.01], [1.677, 6.707, 21.527], [6.925, 0.053, 22.01], [0.028, 0.137, 19.86], [3.425, 3.872, 23.538], [10.264, 5.442, 19.76], [6.924, 5.305, 22.01], [3.425, 0.054, 22.016], [0.251, 9.365, 16.108], [5.532, 3.818, 18.948], [5.633, 3.91, 16.066], [9.251, 4.719, 15.203], [5.479, 1.314, 17.791], [1.678, 9.434, 21.719], [8.676, 7.972, 23.107], [7.906, 8.299, 17.396], [3.424, 6.68, 23.482], [10.425, 1.43, 23.482], [5.172, 4.186, 21.716], [3.434, 5.742, 19.891], [6.925, 9.121, 23.536], [3.049, 3.04, 19.283], [8.169, 1.363, 12.99], [10.215, 2.656, 19.623], [6.984, 0.235, 19.743], [5.516, 7.276, 12.754], [10.403, 7.054, 13.773], [5.03, 6.231, 17.384], [1.193, 1.95, 16.051], [2.914, 8.649, 15.129], [8.062, 2.75, 18.096], [6.306, 2.994, 17.475], [4.9, 4.451, 12.1], [4.505, 9.524, 13.214], [4.397, 10.286, 15.187], [1.267, 4.953, 15.814], [1.046, 8.4, 13.253], [2.212, 8.417, 18.201], [10.159, 7.993, 19.025], [4.178, 6.174, 15.112], [1.532, 6.618, 19.281], [1.169, 3.389, 14.866], [3.152, 7.375, 13.294], [6.646, 5.655, 12.019], [10.125, 1.378, 15.082]]}, "structure_after_r2SCAN": {"cell_angstrom": [10.5, 10.5, 29.0], "elements": "O O O O O O O O O Si O O Si Si O Si Si Si O O O O O O O Si O O O O O Si O O O O O O O O O O Si Si Si O Si O O O Si O O O Si Si O O Si Si Si O Si O Si Si O O Si O Si Si O Hf O O Hf Hf Hf O O Hf Hf O O O O Hf O O O O Hf Hf Hf Hf Hf O O O O Hf Hf O O O Hf O Hf O O O Hf Hf O O Hf O O Hf O Hf O O O Hf Hf O O O O O O Hf O O O O O O O O O O O Ga O Ga O O Ga O O Yb Ga O O O O Yb O Yb Yb O", "tags": "01101110110101000101001000100111001000011100110111111101000100000100111121112212122111121122111111222112222212221121222222121221111122122212111111111111111111111111", "positions_angstrom": [[2.528, 2.356, 8.0], [2.976, 7.861, 11.173], [9.2, 9.731, 13.708], [9.384, 2.866, 5.727], [2.698, 2.884, 12.473], [0.014, 3.19, 12.256], [6.95, 9.604, 12.508], [5.701, 1.542, 8.385], [4.306, 2.283, 10.593], [1.758, 7.838, 10.178], [9.777, 0.232, 5.997], [0.911, 9.252, 10.176], [1.121, 2.605, 8.774], [8.354, 10.356, 12.465], [4.651, 5.591, 5.458], [5.046, 5.304, 8.612], [5.757, 1.38, 6.773], [9.819, 9.404, 9.983], [10.267, 6.33, 7.813], [7.622, 3.814, 12.917], [6.161, 8.542, 8.115], [0.676, 4.146, 8.618], [0.764, 6.645, 10.798], [8.3, 8.687, 6.445], [2.06, 7.514, 8.598], [2.782, 2.344, 6.381], [2.34, 0.893, 15.105], [6.246, 7.569, 5.672], [6.214, 5.723, 7.58], [9.137, 7.992, 10.337], [9.127, 10.436, 11.056], [9.645, 6.576, 10.887], [2.756, 3.814, 5.694], [6.211, 10.37, 6.298], [6.879, 2.237, 10.761], [10.495, 1.789, 7.933], [9.468, 9.701, 8.452], [2.093, 6.323, 6.288], [4.251, 1.66, 6.159], [5.39, 9.041, 10.547], [1.29, 2.126, 10.285], [6.892, 6.879, 10.362], [6.706, 8.83, 6.618], [8.045, 3.649, 6.314], [5.481, 8.95, 12.168], [5.392, 2.171, 12.968], [3.29, 5.213, 6.276], [8.938, 7.373, 15.054], [1.074, 0.814, 12.586], [4.656, 6.677, 9.366], [4.244, 3.04, 12.05], [5.694, 4.063, 9.396], [9.091, 6.392, 12.423], [6.655, 6.112, 15.084], [1.117, 7.121, 7.327], [6.905, 2.456, 12.373], [1.428, 1.684, 5.733], [7.371, 4.934, 5.485], [9.78, 4.975, 8.579], [1.302, 2.247, 11.89], [6.162, 5.963, 5.975], [6.855, 2.518, 6.337], [9.676, 9.382, 6.881], [8.59, 4.231, 7.754], [10.389, 1.69, 6.301], [5.838, 7.812, 9.557], [3.717, 4.89, 7.806], [0.492, 8.458, 6.635], [5.175, 5.635, 15.642], [9.173, 5.281, 10.044], [5.638, 2.474, 9.695], [8.196, 6.026, 15.612], [3.068, 9.251, 23.204], [0.899, 10.168, 14.15], [1.808, 6.133, 16.943], [2.958, 0.634, 19.568], [1.319, 2.85, 22.774], [1.32, 8.099, 22.771], [8.458, 9.485, 15.677], [6.571, 6.81, 23.14], [8.248, 5.86, 17.263], [3.068, 5.435, 21.673], [4.82, 8.098, 22.772], [1.214, 6.22, 14.228], [0.509, 3.759, 17.125], [6.585, 10.201, 15.718], [6.134, 7.94, 18.994], [10.073, 0.185, 21.673], [6.885, 5.562, 19.609], [8.714, 0.103, 17.463], [10.067, 4.001, 23.197], [4.818, 9.565, 21.384], [1.259, 2.011, 19.195], [9.488, 3.097, 13.861], [6.179, 9.621, 17.72], [3.109, 7.692, 16.475], [8.43, 1.307, 19.004], [1.048, 1.064, 17.475], [10.07, 6.811, 23.14], [3.071, 1.561, 23.146], [1.32, 4.314, 21.382], [5.009, 5.974, 19.059], [4.36, 2.029, 19.17], [8.322, 9.569, 21.38], [1.322, 1.588, 21.192], [8.323, 6.84, 21.186], [8.319, 2.848, 22.766], [10.07, 9.252, 23.198], [9.349, 4.2, 17.99], [6.567, 3.999, 23.193], [4.816, 1.586, 21.186], [6.571, 1.559, 23.137], [8.068, 7.158, 18.936], [0.287, 9.662, 17.908], [4.819, 6.837, 21.188], [4.464, 9.134, 16.893], [4.818, 2.849, 22.767], [8.319, 4.318, 21.379], [8.325, 1.589, 21.184], [10.069, 5.434, 21.672], [1.322, 6.836, 21.188], [6.57, 0.183, 21.671], [-0.318, 0.305, 19.584], [3.07, 4.002, 23.199], [9.887, 5.542, 19.393], [6.568, 5.434, 21.671], [3.07, 0.184, 21.677], [0.014, 9.406, 15.963], [5.234, 3.872, 18.642], [5.304, 4.032, 15.757], [9.035, 4.692, 15.19], [5.118, 1.404, 17.376], [1.322, 9.563, 21.38], [8.321, 8.101, 22.768], [7.687, 8.34, 17.177], [3.069, 6.81, 23.143], [10.07, 1.56, 23.143], [4.817, 4.316, 21.377], [3.11, 5.829, 19.584], [6.57, 9.25, 23.197], [2.778, 3.143, 18.98], [8.067, 1.425, 12.967], [9.838, 2.799, 19.312], [6.618, 0.404, 19.416], [5.382, 7.41, 12.709], [10.258, 7.17, 13.65], [4.84, 6.353, 17.112], [1.053, 2.045, 15.861], [2.685, 8.832, 14.96], [7.779, 2.845, 17.712], [5.991, 3.074, 17.135], [4.849, 4.525, 12.094], [4.373, 9.68, 13.109], [4.284, 10.462, 15.066], [1.191, 5.024, 15.618], [0.907, 8.491, 13.1], [1.935, 8.508, 17.974], [9.878, 8.099, 18.819], [3.93, 6.329, 14.887], [1.216, 6.711, 18.977], [0.992, 3.486, 14.682], [2.991, 7.479, 13.176], [6.566, 5.783, 12.059], [9.987, 1.433, 14.932]]}, "run_times": ["melt and quench of 2 cells with the learned potential PET-MAD, 64 runs (164 atoms): 2,583 to 5,877 s each on 4 vCPUs (AMD EPYC, Intel Xeon).", "r²SCAN relaxation in VASP, 128 runs (164 atoms): 961 to 6,635 s each on 16 vCPUs (AMD EPYC, Intel Xeon).", "HSE06 single point in VASP, 4 runs (164 atoms): 1,147 to 1,885 s each on 16 vCPUs (AMD EPYC, Intel Xeon)."]}